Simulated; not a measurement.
{"formula": "MgPt7Bi2P2", "space_group": "I4/mmm", "property": "orbital make-up of the electronic states", "method": {"name": "r²SCAN, with Löwdin's projections of the states", "program": "our DFT code", "known_error": "In our tests on 61 crystals, our DFT code and VASP agreed within 0.05 eV on a centre and 1 point on a share nine times in ten, but another choice of orbitals often changes a share by 10 to 60% of itself, and typically moves a centre by 0.1 eV, or by 0.3 for an early metal's d and 0.7 for a metal's p."}, "notes": ["Our DFT code projects the states on free atoms' orbitals, made orthogonal by Löwdin's method, and our own script averages over energy, so counts and shares are approximate.", "A shell's centre is the mean energy of the middle 80% of its filled states, over all its element's atoms, and its marks are the means around their 10% and 90% points. Its count includes its share of the bonds, so a formally empty shell has one too.", "Energies are from the Fermi level, and states are counted down to −12 eV, or −17 for Bi 6s, Bi 6p and P 3p. A shell may have gaps between its marks, so its centre is a mean and needn't be a level. Weight in a distant band can pull a mark far out, and the centre too.", "Densities of states are of both spins, and are converged to about 5%, except beside narrow peaks and in dips. Those at the Fermi level are averaged over about 0.1 eV, so beside a steep edge they take in its tail.", "The rest of the states lies in shells that aren't named, such as most elements' outer s, or in no orbital, as between the atoms. Most metals' empty p shells aren't projected on, so their neighbours' counts and shares take in part of that weight.", "These states are calculated without spin–orbit coupling, which would split Bi 6p and Pt 5d."], "structure": {"cell": {"a": 3.941, "c": 29.093}, "sites": [["Mg", "2a", 0, 0, 0], ["Pt", "2b", 0, 0, 0.5], ["Pt", "4e", 0, 0, 0.3074], ["Pt", "8g", 0, 0.5, 0.0703], ["Bi", "4e", 0, 0, 0.2094], ["P", "4e", 0, 0, 0.3862]], "relaxed_in": "r²SCAN", "starting_structure": "a calculated one from the Alexandria database"}, "values": {"filled_shells": {"Pt 5d": {"electrons_per_atom": 9.0, "centre_eV": -3.45, "lower_mark_eV": -5.9, "upper_mark_eV": -1.4}, "Bi 6s": {"electrons_per_atom": 1.9, "centre_eV": -10.99, "lower_mark_eV": -12.5, "upper_mark_eV": -4.5}, "Bi 6p": {"electrons_per_atom": 3.0, "centre_eV": -3.47, "lower_mark_eV": -6.3, "upper_mark_eV": -0.7}, "P 3p": {"electrons_per_atom": 3.5, "centre_eV": -4.92, "lower_mark_eV": -7.3, "upper_mark_eV": -0.9}}, "states_at_the_fermi_level_per_eV_per_atom": 0.45, "mean_states_per_eV_per_atom_in_ranges_from_the_fermi_level": {"−1.5 to 0 eV": 0.63, "−0.3 to 0 eV": 0.44, "0 to 0.3 eV": 0.35, "0 to 1.5 eV": 0.31}, "shares_at_the_fermi_level_percent": {"Pt 5d": 39, "Bi 6p": 19, "P 3p": 17, "Bi 6s": 2, "the rest": 23}, "states_at_the_fermi_level_per_eV_per_atom_of_its_element": {"Pt 5d": 0.3, "Bi 6s": 0.049, "Bi 6p": 0.52, "P 3p": 0.46}}, "ground_state": {"method": "r²SCAN", "program": "our DFT code", "energy_above_hull_meV_per_atom": 0, "magnetic_order": "none"}, "notes_on_the_results": {"notes": ["Within 1.5 eV of the Fermi level the density of states, per eV and atom and averaged over about 0.1 eV, is highest (1.12) at −1.45 eV. Within 1.5 eV of the Fermi level it is lowest (0.22) at +0.45 eV."]}, "run_times": {"this_property": ["Our DFT code, r²SCAN single point with density of states (12 atoms, 9×9×9 k-mesh, 17×17×17 k-mesh for the density of states): 45 s on 16 vCPUs (AMD EPYC)."]}}